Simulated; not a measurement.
{"formula": "HgIn2Se4", "space_group": "I-4", "property": "relaxed structure and ground state", "method": {"name": "PBEsol", "program": "dft", "in_general": "The crystal is relaxed with density functional theory in a plane-wave PAW code, using PBEsol, a GGA functional, with spin. DFT starts from a learned potential's guess (PET-MAD or PET-OMat) where that lies near the starting structure, and from the starting structure too where the guess goes far. A few collinear magnetic orders are tried wherever a moment survives, and the relaxation keeps the starting symmetry unless such an order lowers it. All this is at 0 K, for perfectly ordered crystals, without zero-point energy, spin–orbit coupling, a Hubbard U or long-range dispersion forces."}, "structure": {"cell": {"a": 5.847, "c": 11.539}, "sites": [["Hg", "2a", 0, 0, 0], ["In", "2b", 0, 0, 0.5], ["In", "2c", 0, 0.5, 0.25], ["Se", "8g", 0.2196, 0.2716, 0.64]], "relaxed_in": "PBEsol", "starting_structure": "a measured one from the Crystallography Open Database", "before_relaxation": {"space_group": "I-4", "cell": {"a": 5.764, "c": 11.8}, "sites": [["Hg", "2a", 0, 0, 0], ["In", "2b", 0, 0, 0.5], ["In", "2c", 0, 0.5, 0.25], ["Se", "8g", 0.23, 0.27, 0.637]]}}, "values": {"volume_Å3_per_atom": 28.18, "density_g_per_cm3": 6.28, "formation_energy_eV_per_atom": -0.439, "band_gap_eV": 0.52, "least_direct_gap_eV": 0.52, "magnetic_order": "none"}, "measured": ["Measured at an unlisted temperature: a = 5.764 Å and c = 11.800 Å (Hahn et al., Zeitschrift für anorganische und allgemeine Chemie 279, 241, 1955; COD 1537377). The relaxed volume is 0.6% larger. In the measured cell, the relaxed fractional coordinates put every atom within 0.07 Å of its measured place."], "notes_on_the_results": {"notes": ["Relaxed HgIn₂Se₄: space group I-4, 7 atoms in the primitive cell, 28.18 Å³ per atom, 6.28 g/cm³", "Neighbours: Hg has 4 Se at 2.66 Å [HgSe₄ tetrahedron, angles 105 to 112°]. In1 has 4 Se at 2.60 Å [InSe₄ tetrahedron, angles 103 to 113°]. In2 has 4 Se at 2.61 Å [InSe₄ tetrahedron, angles 104 to 122°]. Se has 2 In at 2.60 and 2.61 Å and 1 Hg at 2.66 Å.", "Formation energy: −0.439 eV per atom, from solid Hg (space group R-3m), tetragonal In (space group I4/mmm) and trigonal Se (space group P3_121).", "Magnetism: no moments survive from a start with parallel spins.", "Band gap (PBEsol): 0.52 eV, direct, at Γ."]}, "run_times": {"this_calculation": ["PBEsol single point, 3 runs (7 atoms): from 10 s (4×4×4 k-mesh, spin-polarised) to 12 s (200 k-points) on 4 vCPUs (Intel Xeon), summing to 33 s.", "PBEsol relaxation (7 atoms, 5×5×5 k-mesh, 5 steps): 13 s on 4 vCPUs (Intel Xeon).", "PBEsol single point with band energies, 2 runs (7 atoms, 128 k-points): 13 s (bands at 3 k-points) and 25 s (bands at 97 k-points) on 4 vCPUs (Intel Xeon).", "Together these used 5.6 vCPU-minutes."]}}